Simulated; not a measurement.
{"property": "hyperfine couplings of a paramagnetic defect, as ESR and ENDOR would see them", "host": "bixbyite Y₂O₃", "formula": "Y2O3", "defect": "Al on a site of Y", "symbol": "Al_Y", "charge": 1, "spin_S": "1/2", "lies_on": "site 2 of Y's 2 kinds (6 O at a mean 2.28 Å in the crystal)", "method": "Every coupling is calculated by DFT, and not measured, in the plane-wave PAW program VASP 6.6.1 (a patched build), with the tensors as in Szász, Hornos, Marsman and Gali (Phys. Rev. B 88, 075202). Each is under its method's name: the screened hybrid HSE06; DD-PBE0, an unscreened hybrid with a share of 1/ε∞ = 0.267 of exact exchange (with ε∞ from r²SCAN in our DFT code); the meta-GGA r²SCAN; or the GGA PBEsol. With less exact exchange a trapped carrier tends to spread further. The cell has 160 sites, on r²SCAN's lattice from our DFT code, with the Γ point alone, a cutoff of 400 eV and the PAW files Al_GW, O and Y_sv. The starting structure and the spin came from an earlier search over sites, shapes and spins, in r²SCAN and HSE06 in our DFT code. HSE06 relaxed it at that spin, aiming at forces under 0.05 eV/Å. Each method was then made self-consistent at that one structure and spin, from HSE06's orbitals. The contact term includes VASP's perturbative term for the core's polarisation at O, which VASP finds with a GGA's potential in every method. It leaves out the frozen core's polarisation at Al and Y. The calculation is scalar-relativistic, with no spin–orbit coupling, and so has no g shift and no orbital term. It has no vibrations either. Nuclear spins, moments and abundances are from EasySpin's table, after Stone (IAEA INDC(NDS)-0658 and 0650).", "lab_check": "For nuclei other than transition-metal guests' own, the method passed its check against 73 measured couplings of 45 centres: HSE06's median error in a coupling's size was 7%, with 65 within 30%. DD-PBE0's was 7%, r²SCAN's 10% and PBEsol's 19%. HSE06's median error in 16 measured quadrupole couplings' sizes was 8%, and 58 of 71 centres had the point group of their source's model. Signs weren't checked, and many of the measured values were read from abstracts or from others' tables. Another 8 measured centres have no finished calculation.", "known_error": "In tests in HSE06 on a few centres, the largest coupling of the atom with the most spin changed by up to 7% in a cell twice as large (5 centres, in SiC, AlN, Si₃N₄ and HfO₂), by up to 3% with a higher cutoff and finer grids (9 centres), and by under 1% when relaxed further (10). In the first two of those tests, weaker couplings changed by up to 11% and 6%. All of those were at the Γ point. For five more centres in smaller cells of InGaZnO₄, In₂O₃ and ZnO, three of them at a mean-value point, the higher cutoff and finer grids changed none by over 4%. In narrower gaps the spin reaches further, and the errors are larger: for Se⁺ in Si, in PBEsol, 512 sites on a mesh changed the nearest Si's coupling by about 20%, and a weaker one by over a factor of two. Each PAW file was tested on a few small radicals or free ions, against all-electron X2C in PySCF in the same functional, with the coupling's operator by our own code. Each isotope below has VASP's error in a for the worst test with s-like spin, and for the worst with pure p or d spin, whose a comes from polarisation alone, where there was such a test. Those errors are percentages of the all-electron HSE06 value, and a positive one lies on the side away from zero. With p or d spin, much of r²SCAN's and PBEsol's difference from HSE06 in a is this error in the core's treatment, so b and the atoms' spins compare the functionals more fairly. The field gradients weren't tested in that way. Quadrupole couplings of B, Zn, Ga, Ge and In may be somewhat off. Searching 61 defects again, with three times the random moves, found a lower state at 7 of their 183 stable charges (4%).", "definitions": "Couplings are for H = S·A·I, with the state's whole spin S, and include the sign of the isotope's magnetic moment. The isotropic part a is the contact term. The axial part b is half of the dipolar principal value of largest size, so an axial tensor has a + 2b along its axis and a − b across it. At g = 2, 28.0 MHz splits a line by 1 mT. Vzz is the electric field gradient's principal value of largest size, and η is |Vxx − Vyy|/|Vzz|. In the methods other than HSE06, b and Vzz are from the principal values whose axes lie nearest to HSE06's. An atom's spin is the net spin, in electrons, of all the space that is nearer to it than to any other atom, so a vacancy's is shared among its neighbours. The parts by angular momentum are those within its PAW sphere, which misses much of a diffuse orbital and can take in some of a neighbour's. Places are in Å from the defect's middle. They and the axes are in the Cartesian frame of the primitive cell below. A small v is a vacancy.", "notes": ["The quadrupole coupling of Al may be somewhat too small, through its PAW file."], "structure_in_HSE06": {"in_words": "One Al lies on a 6-fold site of Y, with 4 O at 1.82 to 1.88 Å.", "atoms_as_element_x_y_z_spin": ["Al 0.00 0.00 0.00 -0.01", "O 1.18 -0.93 1.03 0.00", "O 1.13 1.00 -1.07 0.02", "O -0.90 1.19 1.12 0.08", "O -0.91 -1.03 -1.28 0.03", "O -1.67 -1.65 1.45 0.00", "O -1.74 1.80 -1.45 0.81"]}, "spin_on_all_atoms_by_element": {"HSE06": {"Al": -0.01, "O": 1.03, "Y": -0.03}, "DD-PBE0": {"Al": -0.01, "O": 1.03, "Y": -0.03}, "r²SCAN": {"Al": -0.01, "O": 1.04, "Y": -0.03}, "PBEsol": {"Al": 0.0, "O": 1.03, "Y": -0.02}}, "isotopes": {"²⁷Al": {"I": "5/2", "γ/2π_MHz/T": 11.103, "Q_barn": 0.1466, "natural_abundance_percent": 100.0, "tests_on_radicals": {"with s-like spin": {"all_electron_a_in_HSE06_MHz": 640, "VASP's_error_percent": {"HSE06": -1, "r²SCAN": -5, "PBEsol": 0}}, "with pure p spin": {"all_electron_a_in_HSE06_MHz": -118, "VASP's_error_percent": {"HSE06": 4, "r²SCAN": 11, "PBEsol": -4}}, "VASP's_error_in_b_in_HSE06_percent": 0}}, "¹⁷O": {"I": "5/2", "γ/2π_MHz/T": -5.774, "Q_barn": -0.0256, "natural_abundance_percent": 0.038, "tests_on_radicals": {"with s-like spin": {"all_electron_a_in_HSE06_MHz": -275, "VASP's_error_percent": {"HSE06": 3, "r²SCAN": 15, "PBEsol": 6}}, "with pure p spin": {"all_electron_a_in_HSE06_MHz": -58.8, "VASP's_error_percent": {"HSE06": 5, "r²SCAN": 69, "PBEsol": 19}}, "VASP's_error_in_b_in_HSE06_percent": 2}}, "⁸⁹Y": {"I": "1/2", "γ/2π_MHz/T": -2.095, "natural_abundance_percent": 100.0, "tests_on_radicals": {"with pure d spin": "none", "with s-like spin": {"all_electron_a_in_HSE06_MHz": -782, "VASP's_error_percent": {"HSE06": 3, "r²SCAN": 4, "PBEsol": 3}}, "VASP's_error_in_b_in_HSE06_percent": 8}}}, "about_the_shells": "No symmetry was imposed on the runs. The approximate point group has those of the crystal's operations that keep the nearby atoms within 0.07 Å (0.2 Å in a flexible network, if its bonds match), and the main spins and their couplings within 15%, in HSE06 or on a mesh if one was run. Spins and tensors are averaged over it, since the supercell and its k-point often have less symmetry than the defect. Where they split like nuclei by more than that, the group found is too low. A shell is the nuclei of one element that lie about as far from the defect's middle and whose principal values match within about 5% of the largest, by symmetry or by chance. Its values are their mean, and its place, neighbours and axis are those of one of them. Only the defect's own atoms, those with the most spin and the most strongly coupled are given, and none that lies nearly as close to the defect's image in the next cell. The values are for one frozen structure, whose spin can be gathered on fewer atoms than ESR finds. A real centre that hops or tunnels between like distortions shows their average, and one on another of the host's sites may differ.", "approximate_point_group": "C1", "shells": [{"nucleus": "²⁷Al", "count": 1, "role": "the defect's own", "place_Å": "0.00 0.00 0.00", "from_the_nearest_atom_with_the_most_spin_Å": 2.89, "neighbours": "4 O at 1.82 to 1.88 Å", "spin_on_each_atom": {"HSE06": -0.006, "DD-PBE0": -0.006, "r²SCAN": -0.006, "PBEsol": -0.004}, "spin_in_its_sphere_in_HSE06": {"s": -0.001, "p": -0.002, "d": -0.001}, "isotropic_a_MHz": {"HSE06": -4.84, "DD-PBE0": -4.77, "r²SCAN": -5.93, "PBEsol": -6.83}, "axial_b_MHz": {"HSE06": 0.39, "DD-PBE0": 0.4, "r²SCAN": 0.38, "PBEsol": 0.37}, "principal_values_in_HSE06_MHz": [-5.37, -5.07, -4.06], "axis_of_b_in_HSE06": "-0.54 0.67 -0.51", "quadrupole_coupling_eQVzz/h_MHz": {"HSE06": 3.6, "DD-PBE0": 3.63, "r²SCAN": 3.32, "PBEsol": 3.2}, "η_in_HSE06": 0.66}, {"nucleus": "¹⁷O", "count": 1, "role": "the one with the most spin in HSE06", "place_Å": "-1.74 1.80 -1.45", "neighbours": "3 Y at 2.23 to 2.34 Å", "spin_on_each_atom": {"HSE06": 0.81, "DD-PBE0": 0.824, "r²SCAN": 0.704, "PBEsol": 0.558}, "spin_in_its_sphere_in_HSE06": {"s": 0.011, "p": 0.649}, "isotropic_a_MHz": {"HSE06": -42.1, "DD-PBE0": -43.2, "r²SCAN": -82.0, "PBEsol": -20.4}, "core's_part_of_a_in_HSE06_MHz": 102, "axial_b_MHz": {"HSE06": -120, "DD-PBE0": -122, "r²SCAN": -106, "PBEsol": -81.9}, "principal_values_in_HSE06_MHz": [-282, 78.6, 77.2], "axis_of_b_in_HSE06": "-0.55 0.61 -0.57", "quadrupole_coupling_eQVzz/h_MHz": {"HSE06": -14.4, "DD-PBE0": -14.7, "r²SCAN": -12.4, "PBEsol": -9.24}, "η_in_HSE06": 0.07}, {"nucleus": "¹⁷O", "count": 1, "place_Å": "-0.90 1.19 1.12", "from_the_nearest_atom_with_the_most_spin_Å": 2.77, "neighbours": "1 Al at 1.87 Å and 3 Y at 2.39 to 2.57 Å", "spin_on_each_atom": {"HSE06": 0.083, "DD-PBE0": 0.077, "r²SCAN": 0.112, "PBEsol": 0.137}, "spin_in_its_sphere_in_HSE06": {"s": 0.002, "p": 0.074}, "isotropic_a_MHz": {"HSE06": -9.94, "DD-PBE0": -9.91, "r²SCAN": -15.3, "PBEsol": -6.63}, "core's_part_of_a_in_HSE06_MHz": 12.0, "axial_b_MHz": {"HSE06": -14.2, "DD-PBE0": -13.4, "r²SCAN": -18.2, "PBEsol": -20.6}, "principal_values_in_HSE06_MHz": [-38.3, 4.4, 4.06], "axis_of_b_in_HSE06": "0.34 -0.27 0.90", "quadrupole_coupling_eQVzz/h_MHz": {"HSE06": -2.4, "DD-PBE0": -2.43, "r²SCAN": -2.14, "PBEsol": -1.77}, "η_in_HSE06": 0.56}, {"nucleus": "¹⁷O", "count": 1, "place_Å": "-3.61 3.81 -1.26", "from_the_nearest_atom_with_the_most_spin_Å": 2.76, "neighbours": "4 Y at 2.23 to 2.36 Å", "spin_on_each_atom": {"HSE06": 0.064, "DD-PBE0": 0.06, "r²SCAN": 0.088, "PBEsol": 0.103}, "spin_in_its_sphere_in_HSE06": {"s": 0.002, "p": 0.059}, "isotropic_a_MHz": {"HSE06": -13.3, "DD-PBE0": -13.3, "r²SCAN": -17.3, "PBEsol": -9.6}, "core's_part_of_a_in_HSE06_MHz": 9.56, "axial_b_MHz": {"HSE06": -11.3, "DD-PBE0": -10.8, "r²SCAN": -14.7, "PBEsol": -15.9}, "principal_values_in_HSE06_MHz": [-36.0, -2.12, -1.93], "axis_of_b_in_HSE06": "-0.65 0.72 0.22", "quadrupole_coupling_eQVzz/h_MHz": {"HSE06": 1.02, "DD-PBE0": 1.0, "r²SCAN": 1.26, "PBEsol": 1.26}, "η_in_HSE06": 0.82}, {"nucleus": "¹⁷O", "count": 1, "place_Å": "-0.91 -1.03 -1.28", "from_the_nearest_atom_with_the_most_spin_Å": 2.96, "neighbours": "1 Al at 1.88 Å and 3 Y at 2.40 to 2.54 Å", "spin_on_each_atom": {"HSE06": 0.031, "DD-PBE0": 0.029, "r²SCAN": 0.044, "PBEsol": 0.06}, "spin_in_its_sphere_in_HSE06": {"s": 0.001, "p": 0.029}, "isotropic_a_MHz": {"HSE06": -2.87, "DD-PBE0": -2.89, "r²SCAN": -4.98, "PBEsol": -1.85}, "core's_part_of_a_in_HSE06_MHz": 4.69, "axial_b_MHz": {"HSE06": -5.74, "DD-PBE0": -5.5, "r²SCAN": -7.52, "PBEsol": -9.31}, "principal_values_in_HSE06_MHz": [-14.3, 2.96, 2.78], "axis_of_b_in_HSE06": "-0.27 0.95 -0.13", "quadrupole_coupling_eQVzz/h_MHz": {"HSE06": -2.56, "DD-PBE0": -2.58, "r²SCAN": -2.33, "PBEsol": -2.05}, "η_in_HSE06": 0.75}, {"nucleus": "⁸⁹Y", "count": 1, "place_Å": "-2.61 2.70 0.40", "from_the_nearest_atom_with_the_most_spin_Å": 2.23, "neighbours": "6 O at 2.23 to 2.39 Å", "spin_on_each_atom": {"HSE06": -0.014, "DD-PBE0": -0.014, "r²SCAN": -0.014, "PBEsol": -0.011}, "spin_in_its_sphere_in_HSE06": {"s": -0.002, "p": -0.008, "d": -0.016}, "isotropic_a_MHz": {"HSE06": 9.08, "DD-PBE0": 9.11, "r²SCAN": 8.8, "PBEsol": 7.34}, "axial_b_MHz": {"HSE06": 0.21, "DD-PBE0": 0.22, "r²SCAN": 0.21, "PBEsol": 0.18}, "principal_values_in_HSE06_MHz": [9.51, 9.0, 8.75], "axis_of_b_in_HSE06": "-0.68 0.69 0.26"}, {"nucleus": "⁸⁹Y", "count": 1, "place_Å": "0.12 2.36 -2.71", "from_the_nearest_atom_with_the_most_spin_Å": 2.32, "neighbours": "6 O at 2.21 to 2.35 Å", "spin_on_each_atom": {"HSE06": -0.007, "DD-PBE0": -0.007, "r²SCAN": -0.007, "PBEsol": -0.006}, "spin_in_its_sphere_in_HSE06": {"s": -0.001, "p": -0.005, "d": -0.008, "f": 0.001}, "isotropic_a_MHz": {"HSE06": 5.89, "DD-PBE0": 5.97, "r²SCAN": 5.8, "PBEsol": 4.42}, "axial_b_MHz": {"HSE06": -0.13, "DD-PBE0": -0.13, "r²SCAN": -0.16, "PBEsol": -0.11}, "principal_values_in_HSE06_MHz": [6.13, 5.91, 5.64]}, {"nucleus": "⁸⁹Y", "count": 1, "place_Å": "-2.58 -0.01 -2.67", "from_the_nearest_atom_with_the_most_spin_Å": 2.34, "neighbours": "6 O at 2.23 to 2.40 Å", "spin_on_each_atom": {"HSE06": -0.007, "DD-PBE0": -0.007, "r²SCAN": -0.007, "PBEsol": -0.005}, "spin_in_its_sphere_in_HSE06": {"s": -0.001, "p": -0.005, "d": -0.007}, "isotropic_a_MHz": {"HSE06": 5.37, "DD-PBE0": 5.44, "r²SCAN": 5.33, "PBEsol": 4.02}, "axial_b_MHz": {"HSE06": -0.16, "DD-PBE0": -0.16, "r²SCAN": -0.18, "PBEsol": -0.08}, "principal_values_in_HSE06_MHz": [5.68, 5.37, 5.05]}], "agreement_between_methods": {"about": "Each is against HSE06. The overlap is 1 − Σ|s − s′|/Σ(|s| + |s′|) over all atoms, and is 1 where their spins are the same. The counts and the mean are over the shells above that have a principal value of 5 MHz or more in HSE06, and the mean is of the changes' sizes, in the principal value whose axis lies nearest to that of HSE06's largest. DD-PBE0 has nearly HSE06's share of exact exchange in this host, so their agreement is little test.", "DD-PBE0": {"overlap_of_the_atoms'_spins": 0.99, "shells_with_the_same_sign_of_a": "8 of 8", "same_strongest_shell": true, "mean_change_in_the_largest_principal_value_percent": 2}, "r²SCAN": {"overlap_of_the_atoms'_spins": 0.9, "shells_with_the_same_sign_of_a": "8 of 8", "same_strongest_shell": true, "mean_change_in_the_largest_principal_value_percent": 17}, "PBEsol": {"overlap_of_the_atoms'_spins": 0.76, "shells_with_the_same_sign_of_a": "8 of 8", "same_strongest_shell": true, "mean_change_in_the_largest_principal_value_percent": 28}}, "host_crystal": {"space_group": "Ia-3", "primitive_cell_Å": ["5.3045 5.3045 5.3045", "5.3045 -5.3045 -5.3045", "-5.3045 5.3045 -5.3045"], "supercell_matrix": [[-1, 1, 0], [0, -1, 1], [1, 2, 1]], "nearest_image_Å": 15}, "run_times": ["a rough start in PBEsol or PBEsol+U, an HSE06 relaxation, and the couplings in HSE06 and then in the three other methods, in VASP (160 atoms): 3,815 s on 32 vCPUs (AMD EPYC)."]}